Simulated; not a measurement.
{"formula": "Ag2SiS3", "space_group": "Cc", "property": "band gap under pressure", "method": {"name": "r²SCAN, from cells of slightly less and more volume with the shape and atoms relaxed, at 0 K", "program": "dft", "known_error": "In our tests of r²SCAN on nine mostly stiff crystals without moments, the gap's dE/d ln V was on average 1.0 eV from the measured one and its dE/dP 7 meV per GPa, though a soft crystal's error per GPa can be many times that."}, "notes": ["The remaining notes are on the crystal's structure and ground state.", "r²SCAN puts Cu's and Ag's filled d levels too high, so such a compound's gap is typically 0.6 to 1.1 eV too narrow, and can close."], "caution": "The crystal's structure or ground state is in some doubt; see the notes after the results.", "values": {"gap_slope_with_pressure_meV_per_GPa": 60.7, "gap_slope_with_log_volume_eV": -3.4, "least_direct_gap_slope_with_log_volume_eV": -4.06, "hydrostatic_bulk_modulus_GPa": 56.0}, "structure": {"cell": {"a": 6.601, "b": 12.344, "c": 6.428, "beta": 103.86}, "sites": [["Ag", "4a", 0, 0.0999, 0], ["Ag", "4a", 0.0319, 0.2621, 0.5146], ["Si", "4a", 0.4778, 0.0792, 0.4841], ["S", "4a", 0.1036, 0.4399, 0.3373], ["S", "4a", 0.1292, 0.282, 0.9156], ["S", "4a", 0.1543, 0.0806, 0.4098]], "relaxed_in": "r²SCAN", "starting_structure": "a calculated one from the Open Quantum Materials Database"}, "ground_state": {"method": "r²SCAN", "program": "dft", "energy_above_hull_meV_per_atom": 14, "band_gap_eV": 1.82, "magnetic_order": "none"}, "notes_on_the_results": {"notes": ["With 2% less and more volume (steps of 0.02 in ln V), and the shape and atoms relaxed, the pressure changes by +1.16 and −1.08 GPa, which is a bulk modulus of 56.0 GPa. Each 1% of volume changes a by 0.59%, b by 0.14% and c by 0.35%, and the angles too.", "The r²SCAN gap changes by +69 meV when squeezed and by −67 meV when stretched, so dE/d ln V is −3.40 eV and dE/dP is 60.7 meV per GPa.", "The least direct gap changes by +85 meV when squeezed and by −78 meV when stretched, so its dE/d ln V is −4.06 eV and its dE/dP is 72.4 meV per GPa.", "The remaining notes are on the crystal's structure and ground state.", "Started from a learned potential's guess instead, DFT relaxes the crystal into another form, with space group Cc and 20.89 Å³ per atom, which is 10 meV per atom lower.", "Another structure of this formula, one from the Materials Project in space group P2_1/c, lies 11 meV per atom below the crystal."]}, "run_times": {"this_property": ["r²SCAN relaxation in a fixed cell, 9 runs (12 atoms, 160 k-points): from 22 s to 65 s (both of those: 4 steps) on 16 vCPUs, summing to 5.5 min.", "r²SCAN single point with band energies, 3 runs (12 atoms, 36 k-points, bands at 46 k-points): 20 to 21 s each on 4 vCPUs (AMD EPYC), summing to 61 s.", "Together these used 91 vCPU-minutes."]}}